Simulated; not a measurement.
{"formula": "HoSF", "space_group": "P4/nmm", "property": "band gap", "method": {"name": "HSE06, without phonons or spin–orbit coupling", "program": "our DFT code", "known_error": "In our tests on six semiconductors with 4f electrons in the core, HSE06's gap was narrower than the measured one, mostly an edge of absorption, by 0.35 eV on average and by up to 0.6."}, "notes": ["Real 4f levels can lie within the gap, and absorb light below it.", "The remaining notes are on the crystal's structure and ground state.", "Ho is calculated as trivalent, with its 4f electrons held in the core, so their moment and levels are left out. Its PAW file is pslibrary's, regenerated with an added f projector that was set by agreement with VASP."], "caution": "The crystal's structure or ground state is in some doubt; see the notes after the results.", "values": {"band_gap_eV": 2.21, "gap_type": "direct", "valence_top_at": "Γ", "conduction_bottom_at": "Γ", "least_direct_gap_eV": 2.21}, "structure": {"origin_choice": 2, "cell": {"a": 3.743, "c": 6.776}, "sites": [["Ho", "2c", 0.25, 0.25, 0.226], ["S", "2c", 0.25, 0.25, 0.6453], ["F", "2a", 0.75, 0.25, 0]], "relaxed_in": "r²SCAN", "starting_structure": "a measured one from the Crystallography Open Database"}, "ground_state": {"method": "r²SCAN", "program": "our DFT code", "energy_above_hull_meV_per_atom": 0, "band_gap_eV": 1.72, "magnetic_order_without_4f_moments": "none"}, "notes_on_the_results": {"notes": ["The remaining notes are on the crystal's structure and ground state.", "Learned potentials relaxed some other structures of this formula and put them higher, and DFT didn't calculate them, so one may still be lower."]}, "run_times": {"this_property": ["Our DFT code, HSE06 single point with band energies (6 atoms, 108 k-points, bands at 1 k-point): 17 s on 16 vCPUs (AMD EPYC)."]}}